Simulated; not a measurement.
{"formula": "Mg2ZnGa", "space_group": "P4/mmm", "property": "Bader charges", "method": {"name": "r²SCAN, with Bader's analysis of the density", "program": "our DFT code", "known_error": "In our tests on over 100 crystals, our DFT code's and VASP's mean charges of an element differed by 0.01 e in the median, and by about 0.3 e at most, in perchlorates, where our DFT code's match a calculation with all the electrons."}, "notes": ["A Bader charge is not an oxidation state: in a salt it's usually smaller, and in an alloy it also counts how the atoms share the space.", "Our own script averages the atoms' charges, and gives any maximum of the density on a bond between two like atoms of a non-metal or metalloid to those atoms.", "Electrons between the atoms, as in an electride, count as an atom's unless the density has a maximum there."], "structure": {"cell": {"a": 3.348, "c": 6.418}, "sites": [["Mg", "2g", 0, 0, 0.2449], ["Zn", "1c", 0.5, 0.5, 0], ["Ga", "1d", 0.5, 0.5, 0.5]], "relaxed_in": "r²SCAN", "starting_structure": "a calculated one from the Alexandria database"}, "values": {"mean_charges_e": {"Mg": 1.55, "Zn": -1.52, "Ga": -1.58}, "mean_basin_volumes_Å3": {"Mg": 6.5, "Zn": 28.5, "Ga": 30.5}}, "ground_state": {"method": "r²SCAN", "program": "our DFT code", "energy_above_hull_meV_per_atom": 73, "magnetic_order": "none"}, "notes_on_the_results": {"notes": ["The remaining notes are on the crystal's structure and ground state.", "Another structure of this formula, one from Alexandria in space group P2_1/m, lies 44 meV per atom below the crystal."]}, "run_times": {"this_property": ["Our DFT code, r²SCAN single point with Bader charges (4 atoms, 2,800 k-points): 21 s on 4 vCPUs (Intel Xeon)."]}}